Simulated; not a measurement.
{"material": "amorphous SiO₂/largely crystalline HfO₂ with an oxide layer of 75% Sc and 25% P", "family": "dipole layers between amorphous silica and largely crystalline hafnia", "design": {"dopant": "P", "codopant": "Sc", "share": 75}, "added_cations_1e14_per_cm2": {"P": 1.81, "Sc": 5.44}, "method": "Learned potentials made this structure. NEP89 quenched the two films, and PET-MAD relaxed them, and then, with every mass set to 25 u, melted the middle of the stack at 5000 K, held it at 3200 K for 4.5 ps, cooled it to 1400 K in 9 ps and then to 100 K, and relaxed it. r²SCAN at 500 eV (PAW, Γ point, dipole correction) then relaxed it for up to 12 steps, towards 0.12 eV/Å. Atoms tagged 0 stayed where the potentials put them, and those tagged 2 moved as one body. The undoped stacks' and crystalline oxides' values were calculated beforehand in the DFT code, with the same PAW files. A threshold shift is the vacuum step of a blank, which is the same stack with a layer of HfO₂, less this stack's. In trials with P alone, no chain of bonds joined the silica to the hafnia in 3 of 16 cells. The shift of such a cell is that of two separate faces with the oxide between them, and not of a bonded gate stack.", "check_against_measurements": "This method missed its check: for six elements, differences between mean shifts were 0.32 V off, where 0.25 was allowed and predicting no change gives 0.44. That supports a large change's direction, and not its size. The other quantities are unchecked. No measured shift was compared for P. Measured with Sc alone, in other stacks: −0.05 V for a whole film of its oxide, with fixed charge taken out (Adachi et al., ECS Transactions 11(4), 157, 2007).", "limits": "There is no silicon channel, gate metal or fixed charge, and the layer was put at the interface by hand. The potentials have no explicit long-range electrostatics. PET-MAD's energies favour large dipoles more than r²SCAN's do, so it probably exaggerates differences between layers. The slab's free faces can set its gap. The melt's height is fixed by an assumed volume for each oxide, which the added thickness mostly repeats.", "note": "This is one small glass. Its step scatters from glass to glass by 0.6 to 1.2 V, depending on the layer, so only the mean of many is a prediction. A state's shares are as the DFT code divides it among the atoms, and another division would give other shares.", "zero_of_the_shifts": "The blank only adds HfO₂ to HfO₂, which should shift nothing, yet its vacuum step lies 0.26 ± 0.05 V from that of the stack with no layer, for an unknown cause. So the zero of these shifts is unsure by about that much, and those from the blank were mostly more negative than the measured ones. This layer's mean shift is negative from the blank and positive from the stack with no layer, so the calculation doesn't show which way it moves a threshold.", "threshold_shift_of_all_cells_V": {"mean": -0.219, "standard_error": 0.077, "cells": 128, "mean_from_the_stack_with_no_layer": 0.046}, "r2SCAN": {"vacuum_step_hafnia_less_silica_eV": -0.638, "slab_gap_eV": 4.281, "highest_filled_state_shares": {"O": 0.96, "Si": 0.0, "Hf": 0.04, "Sc": 0.0, "P": 0.0}, "lowest_empty_state_shares": {"O": 0.25, "Si": 0.01, "Hf": 0.03, "Sc": 0.71, "P": 0.0}, "threshold_shift_V": -0.906, "largest_force_left_eV_per_angstrom": 0.108, "dopants": {"P": {"effective_coordination_number": 3.99, "oxygen_bond_angstrom": 1.536, "share_of_its_oxygens_on_Si": 0.25, "share_of_its_oxygens_on_Hf": 0.5}, "Sc": {"effective_coordination_number": 5.65, "oxygen_bond_angstrom": 2.111, "share_of_its_oxygens_on_Si": 0.16, "share_of_its_oxygens_on_Hf": 0.76}}, "Si_O_Si_bridges": 45, "oxygens_on_one_Si": 6, "O_O_bonds": 0}, "structure_from_the_learned_potentials": {"cell_angstrom": [10.5, 10.5, 29.0], "elements": "O Si Si Si O O O Si O O O O O O O Si O O Si Si O O Si O O Si O O Si O Si O Si O Si O O O Si O O O O O Si Si O O O Si O O O O Si O O Si O O O O O Si O Si O Si Si Si O O O O O Hf O Hf O O Hf Hf Hf Hf Hf O O O Hf O O O O Hf O Hf O O O O O O O O O O O O O Hf O Hf Hf O Hf Hf O O O O Hf Hf O O O Hf O O Hf O Hf Hf Hf O O O Hf O O O O Hf O O O O O O O Sc Sc P Sc O Sc O P O Sc O O O O Sc O O", "tags": "1110101001101010110001001000111010000111111011110110101010000101001110101111211111112121212222212212122212221221222111112111222111222211221221211111111111111111111111", "positions_angstrom": [[0.759, 7.013, 13.211], [7.035, 9.908, 10.167], [2.376, 6.738, 13.369], [6.634, 8.382, 7.4], [5.506, 1.557, 12.83], [3.826, 2.789, 8.714], [8.375, 0.271, 10.157], [9.465, 2.589, 8.167], [0.504, 2.255, 7.703], [8.631, 7.172, 12.604], [1.86, 6.333, 9.528], [0.215, 10.23, 7.661], [7.14, 8.883, 11.392], [9.564, 5.928, 5.98], [5.822, 0.459, 10.388], [0.152, 10.073, 6.025], [7.772, 2.372, 11.838], [6.608, 3.427, 14.108], [8.408, 1.641, 5.73], [4.251, 2.934, 7.175], [5.741, 6.997, 7.401], [4.397, 9.726, 12.171], [5.97, 5.375, 7.322], [7.142, 5.053, 6.258], [6.839, 6.264, 10.864], [5.689, 0.572, 5.992], [8.088, 7.968, 6.856], [10.138, 7.206, 8.29], [8.879, 1.564, 10.994], [2.818, 6.025, 12.007], [5.88, 5.09, 10.282], [8.391, 1.663, 7.365], [2.849, 2.43, 9.982], [6.766, 9.087, 8.842], [2.854, 0.858, 6.038], [1.548, 0.157, 5.366], [4.211, 0.313, 5.323], [1.616, 1.353, 9.769], [0.326, 6.862, 9.717], [5.824, 3.926, 11.439], [4.352, 5.574, 10.016], [9.309, 0.037, 14.722], [2.339, 3.878, 10.511], [4.683, 4.481, 6.875], [10.138, 7.049, 11.999], [4.81, 8.654, 13.343], [5.827, 7.422, 12.972], [9.427, 2.493, 9.787], [3.076, 2.492, 6.113], [6.476, 2.947, 12.596], [10.161, 5.827, 10.856], [6.43, 4.784, 8.758], [0.147, 8.116, 10.814], [9.149, 4.119, 7.771], [7.127, 7.391, 11.981], [2.651, 0.53, 7.648], [3.326, 8.028, 13.728], [9.586, 7.378, 6.757], [9.504, 0.503, 5.332], [8.792, 3.213, 5.332], [6.974, 1.133, 5.142], [3.643, 1.662, 11.15], [6.045, 9.573, 6.487], [4.805, 0.679, 11.605], [5.433, 1.809, 7.029], [8.686, 4.574, 6.277], [9.876, 1.024, 12.138], [10.016, 1.119, 13.758], [2.819, 5.431, 10.502], [1.196, 0.878, 8.282], [9.89, 2.653, 14.256], [10.424, 8.464, 5.86], [8.616, 4.869, 16.16], [10.19, 2.906, 18.162], [10.177, 5.65, 18.155], [8.319, 6.312, 17.597], [10.177, 1.349, 22.043], [3.137, 3.958, 19.775], [4.943, 7.941, 20.121], [1.594, 5.292, 19.662], [4.767, 1.506, 18.176], [10.122, 4.225, 19.711], [10.142, 9.465, 19.786], [6.853, 9.205, 19.73], [6.677, 5.128, 23.432], [4.795, 5.197, 19.617], [4.928, 9.08, 23.796], [6.452, 5.236, 17.612], [4.928, 7.712, 22.326], [3.414, 5.436, 17.118], [3.172, 3.878, 21.846], [6.676, 6.596, 22.037], [10.18, 3.877, 21.849], [10.176, 5.126, 23.434], [3.174, 1.348, 22.04], [8.5, 1.489, 18.419], [4.924, 3.831, 23.796], [1.429, 9.077, 23.797], [4.864, 2.689, 20.197], [10.176, 6.596, 22.041], [7.747, 10.157, 17.521], [1.429, 3.83, 23.808], [1.426, 1.019, 23.858], [8.426, 1.023, 23.857], [1.356, 2.784, 20.208], [8.423, 6.275, 23.855], [6.684, 3.875, 21.848], [4.928, 1.021, 23.85], [4.861, 7.779, 16.452], [4.927, 2.462, 22.325], [6.684, 9.125, 21.842], [10.013, 3.398, 16.079], [1.426, 7.711, 22.323], [1.425, 6.273, 23.855], [8.427, 7.714, 22.323], [1.221, 6.935, 18.486], [6.632, 2.53, 18.362], [10.233, 8.257, 18.126], [8.232, 5.237, 19.547], [1.36, 8.007, 20.208], [10.177, 10.374, 23.429], [3.236, 9.432, 19.767], [3.043, 0.131, 18.044], [8.495, 2.786, 20.154], [3.178, 6.597, 22.041], [6.679, 10.377, 23.427], [10.179, 9.126, 21.842], [8.498, 8.065, 20.244], [6.591, 4.06, 19.692], [5.211, 10.466, 16.762], [1.426, 2.464, 22.332], [8.429, 2.466, 22.33], [3.176, 10.373, 23.427], [8.432, 3.831, 23.807], [8.349, 7.856, 16.193], [1.312, 4.441, 16.118], [3.176, 5.126, 23.432], [6.68, 1.348, 22.038], [10.193, 0.323, 18.12], [4.928, 6.274, 23.858], [8.43, 9.08, 23.799], [4.924, 6.746, 18.246], [3.176, 9.125, 21.841], [5.124, 10.453, 19.562], [5.134, 2.489, 16.298], [8.333, 2.274, 16.478], [1.184, 1.701, 16.247], [5.573, 9.52, 14.472], [3.116, 2.686, 18.252], [1.417, 1.46, 18.536], [5.151, 1.071, 15.003], [1.682, 0.586, 15.332], [6.841, 3.623, 16.196], [1.158, 0.778, 13.897], [3.459, 9.227, 16.545], [8.355, 0.102, 19.982], [2.29, 5.6, 16.08], [1.592, 6.935, 16.391], [9.567, 9.497, 16.492], [3.108, 7.994, 18.294], [1.46, 0.01, 20.004], [3.215, 0.515, 15.159], [1.328, 9.705, 15.927], [6.564, 8.888, 16.352], [6.723, 7.746, 18.245], [2.761, 5.693, 14.586]]}, "structure_after_r2SCAN": {"cell_angstrom": [10.5, 10.5, 29.0], "elements": "O Si Si Si O O O Si O O O O O O O Si O O Si Si O O Si O O Si O O Si O Si O Si O Si O O O Si O O O O O Si Si O O O Si O O O O Si O O Si O O O O O Si O Si O Si Si Si O O O O O Hf O Hf O O Hf Hf Hf Hf Hf O O O Hf O O O O Hf O Hf O O O O O O O O O O O O O Hf O Hf Hf O Hf Hf O O O O Hf Hf O O O Hf O O Hf O Hf Hf Hf O O O Hf O O O O Hf O O O O O O O Sc Sc P Sc O Sc O P O Sc O O O O Sc O O", "tags": "1110101001101010110001001000111010000111111011110110101010000101001110101111211111112121212222212212122212221221222111112111222111222211221221211111111111111111111111", "positions_angstrom": [[0.709, 7.049, 13.157], [6.961, 9.985, 10.123], [2.324, 6.79, 13.297], [6.634, 8.382, 7.4], [5.499, 1.613, 12.755], [3.826, 2.789, 8.714], [8.268, 0.384, 10.034], [9.465, 2.589, 8.167], [0.504, 2.255, 7.703], [8.567, 7.242, 12.548], [1.841, 6.412, 9.5], [0.215, 10.23, 7.661], [7.099, 9.009, 11.387], [9.564, 5.928, 5.98], [5.72, 0.513, 10.291], [0.152, 10.073, 6.025], [7.704, 2.485, 11.737], [6.526, 3.578, 13.998], [8.408, 1.641, 5.73], [4.251, 2.934, 7.175], [5.741, 6.997, 7.401], [4.313, 9.802, 12.084], [5.97, 5.375, 7.322], [7.142, 5.053, 6.258], [6.788, 6.381, 10.781], [5.689, 0.572, 5.992], [8.088, 7.968, 6.856], [10.138, 7.206, 8.29], [8.791, 1.628, 10.925], [2.798, 6.068, 11.953], [5.842, 5.176, 10.241], [8.391, 1.663, 7.365], [2.813, 2.483, 9.964], [6.766, 9.087, 8.842], [2.854, 0.858, 6.038], [1.548, 0.157, 5.366], [4.211, 0.313, 5.323], [1.612, 1.368, 9.763], [0.306, 6.902, 9.719], [5.743, 4.021, 11.385], [4.321, 5.655, 9.93], [9.135, 0.131, 14.606], [2.297, 3.947, 10.432], [4.683, 4.481, 6.875], [10.079, 7.099, 11.966], [4.725, 8.721, 13.244], [5.743, 7.489, 12.876], [9.447, 2.543, 9.775], [3.076, 2.492, 6.113], [6.415, 3.039, 12.518], [10.137, 5.865, 10.844], [6.43, 4.784, 8.758], [0.097, 8.166, 10.788], [9.149, 4.119, 7.771], [7.07, 7.491, 11.921], [2.651, 0.53, 7.648], [3.247, 8.1, 13.63], [9.586, 7.378, 6.757], [9.504, 0.503, 5.332], [8.792, 3.213, 5.332], [6.974, 1.133, 5.142], [3.597, 1.772, 11.169], [6.045, 9.573, 6.487], [4.753, 0.752, 11.547], [5.433, 1.809, 7.029], [8.686, 4.574, 6.277], [9.742, 1.008, 12.045], [9.873, 1.186, 13.649], [2.8, 5.494, 10.445], [1.196, 0.878, 8.282], [9.744, 2.735, 14.087], [10.424, 8.464, 5.86], [8.446, 4.968, 16.024], [10.014, 3.038, 17.98], [9.998, 5.793, 18.001], [8.132, 6.427, 17.446], [9.988, 1.515, 21.863], [2.952, 4.106, 19.59], [4.753, 8.09, 19.951], [1.409, 5.439, 19.508], [4.577, 1.64, 18.017], [9.949, 4.361, 19.535], [9.964, 9.61, 19.614], [6.683, 9.358, 19.551], [6.488, 5.294, 23.251], [4.618, 5.334, 19.474], [4.74, 9.246, 23.616], [6.261, 5.361, 17.458], [4.74, 7.878, 22.145], [3.195, 5.522, 17.065], [2.984, 4.044, 21.666], [6.488, 6.762, 21.857], [9.992, 4.043, 21.668], [9.988, 5.293, 23.254], [2.986, 1.514, 21.86], [8.318, 1.629, 18.257], [4.736, 3.997, 23.616], [1.241, 9.243, 23.617], [4.678, 2.828, 20.006], [9.987, 6.762, 21.861], [7.566, 10.259, 17.392], [1.24, 3.996, 23.628], [1.238, 1.186, 23.678], [8.238, 1.189, 23.677], [1.17, 2.935, 20.024], [8.235, 6.441, 23.675], [6.495, 4.042, 21.668], [4.739, 1.187, 23.67], [4.677, 7.863, 16.293], [4.739, 2.628, 22.144], [6.496, 9.291, 21.662], [9.824, 3.503, 15.909], [1.238, 7.878, 22.143], [1.237, 6.439, 23.675], [8.239, 7.88, 22.143], [1.048, 7.07, 18.326], [6.454, 2.666, 18.182], [10.075, 8.394, 17.96], [8.046, 5.367, 19.376], [1.177, 8.155, 20.032], [9.988, 10.54, 23.248], [3.053, 9.579, 19.598], [2.864, 0.261, 17.877], [8.317, 2.932, 19.974], [2.99, 6.763, 21.861], [6.491, 10.543, 23.247], [9.99, 9.292, 21.661], [8.318, 8.211, 20.055], [6.404, 4.198, 19.52], [5.038, 10.554, 16.626], [1.238, 2.63, 22.152], [8.24, 2.632, 22.15], [2.988, 10.539, 23.247], [8.244, 3.997, 23.627], [8.176, 7.96, 16.045], [1.124, 4.555, 15.952], [2.987, 5.292, 23.252], [6.492, 1.514, 21.858], [10.006, 0.46, 17.95], [4.74, 6.44, 23.678], [8.242, 9.246, 23.618], [4.742, 6.88, 18.114], [2.988, 9.291, 21.66], [4.944, 10.592, 19.398], [4.962, 2.582, 16.133], [8.159, 2.367, 16.303], [1.034, 1.795, 16.085], [5.488, 9.6, 14.352], [2.933, 2.813, 18.08], [1.235, 1.592, 18.359], [5.004, 1.133, 14.89], [1.534, 0.666, 15.193], [6.664, 3.742, 16.07], [1.006, 0.833, 13.762], [3.281, 9.318, 16.4], [8.175, 0.254, 19.821], [2.13, 5.685, 15.966], [1.451, 7.04, 16.222], [9.392, 9.612, 16.367], [2.932, 8.126, 18.136], [1.274, 0.162, 19.832], [3.063, 0.588, 15.005], [1.173, 9.795, 15.796], [6.4, 8.978, 16.223], [6.536, 7.866, 18.089], [2.708, 5.749, 14.511]]}, "run_times": ["melt and quench of 2 cells with the learned potential PET-MAD, 64 runs (166 atoms): 2,189 to 5,757 s each on 4 vCPUs (AMD EPYC, Intel Xeon).", "r²SCAN relaxation, 128 runs (166 atoms): 149 to 872 s each on 16 vCPUs (AMD EPYC, Intel Xeon).", "HSE06 single point, 4 runs (166 atoms): 520 to 951 s each on 16 vCPUs (AMD EPYC, Intel Xeon)."]}